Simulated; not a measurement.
{"what": "The passage of one Ca atom through monolayer h-BN with a six-atom hole (one ring) whose 6 rim atoms each carry one H.", "series": ["Metals through monolayer h-BN with a six-atom hole (one ring) whose 6 rim atoms each carry one H (the metal changes)", "Ca through openings in monolayer h-BN (the opening changes)", "Ca through sheets with a six-atom hole (one ring) whose 6 rim atoms each carry one H (the sheet changes)"], "method": "Plane-wave PAW DFT in our DFT code, with a smooth cutoff about 510 eV, Gaussian smearing of 0.01 eV, a dipole correction and a search for lower electronic states at each minimum and top. Structures, and every value that names no other method, are from r²SCAN+rVV10 on Γ alone, at its own lattice constant. The values of HSE06+rVV10, rev-vdW-DF2, RPBE are single points at those structures, and not their own minima or saddles. HSE06's rVV10 has our DFT code's own fitted damping. RPBE has no dispersion. The periodic cell is neutral, with one guest, and the sheet free-standing, with no substrate, metal film or field. Energies are static, with no zero-point or thermal terms, and with collinear spin and no spin–orbit coupling.", "search": "The learned potential PET-MAD-S 1.6 proposed the structures: it dropped the atom on up to ten spots of each face (or of one, where they're alike) and put it at 16 random places in the sheet, all within 3.5 Å of the defect's middle, and relaxed 15 ways through, of which 2 had their minima relaxed in DFT. The minima and tops given here were then relaxed in r²SCAN+rVV10, with every atom free and the cell fixed, the tops by a climbing elastic band. The atom was also dropped into the widest channel in r²SCAN+rVV10 itself. The path is the lowest over all those hops, which may be joined through copies by symmetry. Hops that looked far lower than the highest weren't climbed. No path was tried on which the atom stays behind in place of one of the sheet's, so a lower route may exist.", "lab_check": "The barriers are unchecked, as we found no measured one for a metal's passage through a known opening. Against related measurements, mostly on supported sheets or bulk crystals, r²SCAN+rVV10 missed two of our marks. Taking a top under the free atom's energy plus 0.3 eV as passable, it gave 4 of 5 reported outcomes (3 of them inferred with DFT's help), but not the only one that was blocked, Au at bilayer silica. For K on graphene it gave a binding 46% (0.46 eV) stronger, and a height just over 7% lower, than those on graphite, against marks of 25% and 7%. It met our marks on 6 bond lengths in graphene's holes (1.2% off on average; 4 are EXAFS fits of N-doped carbon powders) and on adatoms' sites and magnetism (5 of 6 right, but not Co's site).", "known_errors": "The search can miss a lower path or minimum. A second one, with other random starts and twice the effort, moved 5 of 58 random cases' barriers by over 0.1 eV: one down by 0.4 eV (53%), and four up by 8 to 14%. Another learned potential led DFT to a barrier over 0.1 eV lower in 2 of 27 (by 4 to 5%), and to such a deeper minimum in 1 of 28 (by 7% of its binding). Cells about twice as large moved 10 barriers by 0.05 eV on average (1.5% of their mean, but 45% of the smallest), and their binding energies by up to 7%, though the cases that depend most on the k-mesh weren't among them. In 4 cases VASP, on the same structures, differed by up to 0.02 eV in the barrier (at most 8%) and up to 0.13 eV in the binding energy (29% of that one).", "definitions": "A minimum counts if the guest has pulled none of the sheet's atoms from its place and lies within 4.3 Å of the defect's axis, or else only where no other was found. A landing is the lowest such one that an atom dropped from that side relaxed into, which can lie within the sheet, or at which the proposed paths stopped at over 0.5 Å from the middle on that side, if the way from there has the same top. A barrier is the path's top over that landing, so it leaves out the energy to get away again afterwards. The binding energy is the free atom's and the empty sheet's, less that of the deepest minimum that counts, which needn't lie on the path. A height is over the sheet's middle plane, as that lies about the atom. The solid metal is fcc Ca.", "empty_sheet": {"cell": "B33N33H6", "unstrained_lattice_constant_A": 2.499, "faces_are_alike": true, "widest_straight_channel_radius_to_the_nuclei_A": 1.73, "buckling_A": 0.03, "cell_moment_muB": {"r²SCAN+rVV10": 0.0, "HSE06+rVV10": 0.0, "rev-vdW-DF2": 0.0, "RPBE": 0.0}, "highest_filled_and_lowest_empty_level_from_the_upper_vacuum_eV": {"r²SCAN+rVV10": [-6.09, -1.19], "HSE06+rVV10": [-6.64, -1.07]}, "about": "This is the lowest form that was found from starts near the plain cut. One whose atoms have hopped to other sites could be lower.", "largest_move_as_the_opening_relaxed_A": 0.18}, "free_atom_moment_muB": {"r²SCAN+rVV10": 0.0, "HSE06+rVV10": 0.0, "rev-vdW-DF2": 0.0, "RPBE": 0.0}, "energies": {"barrier_from_above_eV": {"r²SCAN+rVV10": 1.43, "HSE06+rVV10": 1.85, "rev-vdW-DF2": 1.47, "RPBE": 1.47}, "binding_energy_eV": {"r²SCAN+rVV10": 0.26, "HSE06+rVV10": 0.19, "rev-vdW-DF2": 0.21, "RPBE": -0.18}, "top_over_the_free_atom_eV": {"r²SCAN+rVV10": 1.17, "HSE06+rVV10": 1.66, "rev-vdW-DF2": 1.27, "RPBE": 1.65}, "deepest_minimum_over_the_solid_metal_eV": {"r²SCAN+rVV10": 1.98}, "top_over_the_solid_metal_eV": {"r²SCAN+rVV10": 3.41}, "deepest_minimum_over_an_adatom_on_the_perfect_sheet_eV": {"r²SCAN+rVV10": -0.06, "HSE06+rVV10": 0.03, "rev-vdW-DF2": 0.0, "RPBE": 0.08}, "top_over_an_adatom_on_the_perfect_sheet_eV": {"r²SCAN+rVV10": 1.36, "HSE06+rVV10": 1.88, "rev-vdW-DF2": 1.47, "RPBE": 1.55}}, "agreement": {"barrier_from_above": "The 4 functionals span 0.42 eV (29% of r²SCAN+rVV10's value), and agree on the sign.", "binding_energy": "The 4 functionals span 0.44 eV (169% of r²SCAN+rVV10's value), and differ in sign.", "top_over_the_free_atom": "The 4 functionals span 0.49 eV (42% of r²SCAN+rVV10's value), and agree on the sign."}, "rates": {"about": "log₁₀ of the passages a second of an atom at the upper landing, by Arrhenius's law with an assumed, and not calculated, attempt frequency of 10¹³ per second. It leaves out getting away on the far side, and the atom's leaving by easier ways.", "at_100_C": {"r²SCAN+rVV10": -6.3, "HSE06+rVV10": -12.0, "rev-vdW-DF2": -6.9, "RPBE": -6.9, "spread_in_decades": 5.7}, "at_400_C": {"r²SCAN+rVV10": 2.3, "HSE06+rVV10": -0.9, "rev-vdW-DF2": 2.0, "RPBE": 2.0, "spread_in_decades": 3.1}}, "landing_from_above": {"height_A": 2.62, "nearest_neighbours_A": {"N": [2.76]}, "guest_hirshfeld_moment_muB": 0.0, "guest_bader_charge_e": 0.24, "largest_move_of_a_sheet_atom_A": 0.28, "cell_moment_muB": {"r²SCAN+rVV10": 0.0, "HSE06+rVV10": 0.0, "rev-vdW-DF2": 0.0, "RPBE": 0.0}, "highest_filled_and_lowest_empty_level_from_the_upper_vacuum_eV": {"r²SCAN+rVV10": [-3.43, -2.01], "HSE06+rVV10": [-3.59, -1.87]}}, "top_of_the_path": {"height_A": 0.0, "nearest_neighbours_A": {"H": [2.1, 2.26], "B": [2.39], "N": [2.67]}, "guest_hirshfeld_moment_muB": 0.08, "guest_bader_charge_e": 1.21, "largest_move_of_a_sheet_atom_A": 1.46, "cell_moment_muB": {"r²SCAN+rVV10": 0.0, "HSE06+rVV10": 0.0, "rev-vdW-DF2": 0.0, "RPBE": 0.0}, "highest_filled_and_lowest_empty_level_from_the_upper_vacuum_eV": {"r²SCAN+rVV10": [-2.51, -2.05], "HSE06+rVV10": [-2.65, -1.91]}, "energy_of_bending_the_sheet_alone_eV": 2.47}, "path": {"about": "From above to below, in r²SCAN+rVV10. Energies count from the landing from above, and the images' include the smearing's entropy.", "steps": [{"minimum_eV": 0.0, "height_A": 2.62, "nearest_neighbours_A": {"N": [2.76]}}, {"hop": "climbed", "top_eV": 1.43, "images_height_A": [2.62, 2.25, 1.27, 1.51, 1.29, 0.0, -1.3, -2.37, -2.62], "images_eV": [0.0, 0.11, 0.95, 0.83, 0.97, 1.44, 0.5, 0.06, 0.0], "images_cell_moment_muB": [0, 0, 0, 0, 0, 0, 0, 0, 0], "its_dips_relaxed": [{"minimum_eV": 0.48, "height_A": 1.73, "nearest_neighbours_A": {"H": [2.11], "N": [2.52], "B": [2.87]}}]}, {"minimum_eV": 0.0, "height_A": -2.62, "nearest_neighbours_A": {"N": [2.76]}}], "crosses_this_far_from_the_axis_A": 0.4}, "structures": {"about": "Cartesian positions in Å, from r²SCAN+rVV10, of the guest and of 24 of the sheet's atoms about its way.", "cell": [[14.996, 0.0, 0.0], [-7.498, 12.987, 0.0], [0.0, 0.0, 14.0]], "empty": ["B -1.25 3.62 0.00", "N 0.00 2.95 0.00", "B 2.51 -2.89 0.01", "N 2.56 -1.48 0.01", "B 2.53 1.46 0.01", "N 3.75 0.73 0.01", "B 1.25 3.62 0.00", "N 2.51 2.89 0.01", "B 3.76 -0.72 0.01", "N -3.75 0.73 -0.01", "B -2.51 -2.89 -0.01", "N -1.25 -3.62 -0.01", "B -3.76 -0.72 -0.01", "N -2.56 -1.48 -0.02", "B -2.53 1.46 -0.01", "N -2.51 2.89 0.00", "B 0.00 -2.92 0.00", "N 1.25 -3.62 0.00", "H 0.00 -1.73 -0.01", "H -1.69 -0.97 -0.02", "H -1.50 0.86 -0.01", "H 0.00 1.95 0.01", "H 1.50 0.86 0.01", "H 1.69 -0.97 0.02"], "landing_from_above": ["Ca 1.71 -0.98 2.56", "B -1.25 3.62 0.07", "N 0.00 2.95 0.07", "B 2.51 -2.91 -0.09", "N 2.55 -1.47 -0.02", "B 2.53 1.46 -0.12", "N 3.76 0.73 -0.12", "B 1.25 3.62 0.01", "N 2.51 2.89 -0.05", "B 3.77 -0.72 -0.09", "N -3.75 0.73 0.09", "B -2.51 -2.89 0.02", "N -1.25 -3.61 -0.04", "B -3.76 -0.72 0.08", "N -2.55 -1.48 0.08", "B -2.53 1.46 0.09", "N -2.51 2.89 0.09", "B 0.00 -2.92 -0.11", "N 1.25 -3.62 -0.12", "H -0.01 -1.73 -0.23", "H -1.69 -0.97 0.13", "H -1.49 0.86 0.09", "H 0.00 1.95 0.11", "H 1.49 0.87 -0.24", "H 1.70 -0.98 -0.27"], "top_of_the_path": ["Ca 0.18 -0.41 -0.06", "B -1.25 3.63 0.15", "N 0.01 2.97 0.01", "B 2.49 -2.93 -0.28", "N 2.54 -1.50 -0.62", "B 2.57 1.51 -0.67", "N 3.77 0.74 -0.54", "B 1.25 3.63 -0.19", "N 2.50 2.90 -0.38", "B 3.77 -0.72 -0.49", "N -3.77 0.73 0.49", "B -2.51 -2.93 0.30", "N -1.27 -3.61 0.16", "B -3.77 -0.73 0.46", "N -2.58 -1.51 0.60", "B -2.57 1.49 0.56", "N -2.50 2.90 0.33", "B -0.01 -2.80 0.08", "N 1.26 -3.60 -0.10", "H 0.08 -2.09 1.20", "H -1.82 -1.15 1.17", "H -1.54 0.92 0.86", "H 0.04 1.97 0.15", "H 1.59 0.99 -1.14", "H 1.92 -1.29 -1.39"]}, "run_times": ["relaxation with r²SCAN+rVV10 in our DFT code (2 atoms): 4 s on 8 vCPUs (AMD EPYC).", "starting structures, relaxed by the learned potential PET-MAD-S 1.6 (72 atoms): 82 s on 4 vCPUs (AMD EPYC).", "r²SCAN+rVV10 relaxations in our DFT code, with searches for lower electronic states, 10 runs (72 to 73 atoms): 33 to 443 s each on 16 vCPUs (AMD EPYC, Intel Xeon).", "a search for resting places and paths, by the learned potential PET-MAD-S 1.6 (73 atoms): 1,066 s on 8 vCPUs (AMD EPYC).", "r²SCAN+rVV10 climbing elastic band in our DFT code, with a search for lower electronic states at its top, 2 runs (73 atoms): 454 to 1,127 s each on 16 vCPUs (AMD EPYC, Intel Xeon).", "single points in our DFT code, with searches for lower electronic states, by r²SCAN+rVV10, rev-vdW-DF2, RPBE, 4 runs (1 to 73 atoms): 54 to 441 s each on 16 vCPUs (AMD EPYC, Intel Xeon).", "HSE06+rVV10 single point in our DFT code, started from r²SCAN+rVV10's, with searches for lower electronic states, 2 runs (73 atoms): 27 to 40 s each on one H100.", "single points in our DFT code, with searches for lower electronic states, by r²SCAN+rVV10 (72 atoms): 37 s on 16 vCPUs (Intel Xeon).", "HSE06+rVV10 single point in our DFT code, started from r²SCAN+rVV10's, with searches for lower electronic states, 2 runs (1 to 72 atoms): 22 to 23 s each on one H200.", "r²SCAN+rVV10 relaxation of the solid metal in our DFT code (1 atoms): 44 s on 8 vCPUs (AMD EPYC)."]}